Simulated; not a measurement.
{"formula": "GeSiS4", "space_group": "I-4", "property": "electronic permittivity and Born charges", "method": {"name": "HSE06 perturbation theory, with the ions held, on the structure from r²SCAN", "program": "dft", "known_error": "In our tests of HSE06 on 19 crystals without moments, the electronic permittivity was typically 2% from the measured one, and at worst 35% too low."}, "notes": ["The indices and the reflectance, at normal incidence, hold well below the gap and above the vibrations, and the polarisability is by Clausius and Mossotti's relation. A single permittivity is a mean over directions, and the single index and the reflectance follow from the mean electronic permittivity. The principal indices are listed lowest first, and the birefringence is their spread.", "Tensors have x along a and y in the plane of a and b, and a Born tensor is that of the atom at its site's listed position, with a row for each direction of the field.", "The structure's stability wasn't tested in HSE06.", "The remaining notes are on the crystal's structure and ground state.", "The gap in r²SCAN is typically 20 to 30% too narrow, by our tests."], "values": {"electronic_permittivity": 4.94, "refractive_index": 2.22, "principal_refractive_indices": [2.211, 2.211, 2.244], "birefringence": 0.033, "reflectance_below_the_gap": 0.144, "electronic_polarisability_Å3_per_formula_unit": 18.9, "electronic_permittivity_tensor": [[4.89, 0, 0], [0, 4.89, 0], [0, 0, 5.03]], "born_charges_e": [{"site": "Ge", "mean": 3.04, "tensor": [[2.96, -0.9, 0], [0.9, 2.96, 0], [0, 0, 3.19]]}, {"site": "Si", "mean": 2.96, "tensor": [[2.95, 1.25, 0], [-1.25, 2.95, 0], [0, 0, 2.98]]}, {"site": "S", "mean": -1.5, "tensor": [[-1.04, 0.01, 0.09], [0.18, -1.91, -0.79], [0.16, -0.75, -1.54]]}]}, "structure": {"cell": {"a": 5.62, "c": 8.846}, "sites": [["Ge", "2a", 0, 0, 0], ["Si", "2c", 0, 0.5, 0.25], ["S", "8g", 0.2229, 0.2592, 0.1288]], "relaxed_in": "r²SCAN", "starting_structure": "a calculated one from the Alexandria database"}, "ground_state": {"method": "r²SCAN", "program": "dft", "energy_above_hull_meV_per_atom": 9, "magnetic_order": "none"}, "run_times": {"this_property": ["HSE06 single point (6 atoms, 16 k-points): 5 s on 16 vCPUs (AMD EPYC).", "HSE06 DFPT permittivity and Born charges with their ground state, 2 runs (6 atoms): 63 s (16 k-points) and 4.8 min (4×4×4 k-mesh, 4×4×4 k-mesh for the field's response in a reduced basis, 3×3×3 k-mesh for the exact exchange in that response) on 16 vCPUs (AMD EPYC).", "Together these used 96 vCPU-minutes."]}}